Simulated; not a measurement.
{"formula": "MgInAlSe4", "space_group": "I-4", "property": "effective masses", "method": {"name": "r²SCAN+rVV10 without spin–orbit coupling or phonons, as the bare bands' conductivity masses, averaged over each edge's carriers at 300 K", "program": "The DFT code and BoltzTraP2 26.3.1", "known_error": "In our tests against HSE06 with spin–orbit coupling, r²SCAN's mean masses were 8% off for the electrons of 12 semiconductors and 13% off for the holes of nine, which were mostly too light."}, "notes": ["A carrier's mass is the harmonic mean over directions.", "The distance to the next band is the least at one k-point, among the states within 0.1 eV of the edge.", "Spin–orbit coupling on its heavy atoms can change the masses markedly.", "Coordinates of k are in the reciprocal axes of the conventional cell.", "The remaining notes are on the crystal's structure and ground state.", "The gap in r²SCAN+rVV10 is typically 20 to 30% too narrow, by our tests."], "caution": "Some of these results are doubtful; see the notes after them.", "values": {"electron_mass_mₑ": 0.25, "electron_masses_by_direction_mₑ": {"in the ab plane": 0.22, "along c": 0.33}, "electron_density_of_states_mass_mₑ": 0.24, "effective_density_of_conduction_states_at_300_K_per_cm3": 3e+18, "conduction_bottom_at": "Γ", "distance_to_the_next_conduction_band_eV": 1.08, "hole_mass_mₑ": 2.4, "hole_masses_by_direction_mₑ": {"in the ab plane": 2.3, "along c": 2.5}, "hole_density_of_states_mass_mₑ": 6.9, "effective_density_of_valence_states_at_300_K_per_cm3": 4.6e+20, "valence_top_at": "near k = (0.49, 0.08, 0.05)", "distance_to_the_next_valence_band_eV": 0.0}, "structure": {"cell": {"a": 5.88, "c": 10.892}, "sites": [["Mg", "2a", 0, 0, 0], ["In", "2b", 0, 0, 0.5], ["Al", "2c", 0, 0.5, 0.25], ["Se", "8g", 0.2483, 0.2485, 0.1409]], "relaxed_in": "r²SCAN+rVV10", "starting_structure": "a calculated one from the Alexandria database"}, "ground_state": {"method": "r²SCAN+rVV10", "program": "dft", "energy_above_hull_meV_per_atom": 4, "magnetic_order": "none"}, "notes_on_the_results": {"notes": ["With spin–orbit coupling the valence top is at Γ, so the holes' masses may differ from these."]}, "run_times": {"this_property": ["r²SCAN+rVV10 single point with band energies, 2 runs (7 atoms, 4×4×4 k-mesh): 8 s (bands at 1 k-point) and 15 s (bands at 48 k-points) on 4 vCPUs (AMD EPYC).", "r²SCAN+rVV10 single point with band energies, 5 runs (7 atoms, 4×4×4 k-mesh): from 9 s (bands at 124 k-points) to 31 s (bands at 320 k-points) on 16 vCPUs (AMD EPYC), summing to 88 s.", "BoltzTraP2, band interpolation and Boltzmann transport (7 atoms, 4 bands, 679 irreducible k-points): 25 s on 4 vCPUs (AMD EPYC).", "Together these used 27 vCPU-minutes."]}}